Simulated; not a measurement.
{"formula": "Na8SnSi6O18", "space_group": "R-3m", "property": "lattice thermal conductivity", "of": {"temperature_K": 300}, "method": {"name": "harmonic phonons by finite displacements in r²SCAN", "program": "Our DFT code for the forces and phonopy 4.13 for the interpolation, with our own scripts for the force constants and sums", "known_error": "In our tests of r²SCAN, 11 of 136 crystals with a measured structure had an imaginary mode, and in 7 crystals whose lowest mode was at 20i to 73i cm⁻¹, VASP's lay within 9 cm⁻¹ of it."}, "notes": ["Wavevectors q are in the reciprocal axes of the conventional cell.", "The values leave out spin–orbit coupling.", "The remaining notes are on the crystal's structure and ground state.", "The gap in r²SCAN is typically 20 to 30% too narrow, by our tests."], "caution": "Some of these results are doubtful; see the notes after them.", "structure": {"cell": {"a": 10.195, "c": 13.205}, "sites": [["Na", "6c", 0, 0, 0.2433], ["Na", "9d", 0.5, 0, 0.5], ["Na", "9e", 0.5, 0, 0], ["Sn", "3a", 0, 0, 0], ["Si", "18h", 0.1522, 0.8478, 0.5692], ["O", "18g", 0.2578, 0, 0.5], ["O", "18h", 0.0894, 0.9106, 0.099], ["O", "18h", 0.1125, 0.8875, 0.6761]], "relaxed_in": "r²SCAN", "starting_structure": "a calculated one from the Materials Project"}, "values": {"conductivity_W_per_m_K": null}, "ground_state": {"method": "r²SCAN", "program": "our DFT code", "energy_above_hull_meV_per_atom": 0, "magnetic_order": "none"}, "notes_on_the_results": {"notes": ["No conductivity was calculated, since the Boltzmann equation needs every phonon to be real.", "There are imaginary modes at 3 of the 4 wavevectors that were calculated. The lowest calculated mode is 98i cm⁻¹ at q = (0, 0, 3/2). It has 99% of its kinetic energy on O. O moves furthest. So the crystal would distort at 0 K, unless zero-point motion prevents it. Heat can make such a structure stable, which harmonic phonons can't show."]}, "run_times": {"this_property": ["Our DFT code, r²SCAN single point (33 atoms, 32 k-points): 14 s on 4 vCPUs (AMD EPYC).", "Our DFT code, r²SCAN single point, 95 runs: from 10 s (33 atoms, 32 k-points) to 27 s (66 atoms, 16 k-points) on 16 vCPUs (AMD EPYC), summing to 27 min.", "Our DFT code, r²SCAN DFPT permittivity and Born charges with their ground state (33 atoms, 3×3×3 k-mesh, further k-points of its own for the field's response): 13 s on 16 vCPUs (AMD EPYC).", "phonopy, phonon spectrum and thermal properties from given force constants (33 atoms): 6 s on 4 vCPUs (AMD EPYC).", "phonopy, phonon density of states from given force constants (33 atoms): 3 s on 4 vCPUs (AMD EPYC).", "Together these used 7.2 vCPU-hours."]}}